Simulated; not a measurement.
{"formula": "Ru2Ge3", "space_group": "P-4c2", "property": "point defect", "of": {"defect": "Ru vacancy", "site": ["Ru", "2a", 0, 0, 0.25]}, "method": {"name": "HSE06 supercell at one k-point, with the atoms held where r²SCAN left them after a search in PBEsol, and corrected for its size", "program": "VASP 6.6.1, with our DFT code for the band gap and the permittivities, and pydefect 0.10.1 for the correction", "known_error": "This sort of defect wasn't checked systematically, but donors' levels deeper than 0.1 eV were 0.3 eV from measured ones on average, and anion vacancies' 0.5 eV."}, "notes": ["This method has missed carriers that trap themselves on low-spin Co in its oxides, so it may miss one on Ru here, and a level near a band edge may in truth be deeper.", "The remaining notes are on the crystal's structure and ground state.", "A real form can lie above another if it is made at high pressure or temperature. DFT can also misrank two forms, as r²SCAN puts rutile above anatase, and hcp Co above bcc.", "In an intermetallic compound, boride, carbide or silicide of a transition metal, the gap in r²SCAN can be too wide as well as too narrow."], "caution": "Some of these results are doubtful; see the notes after them.", "structure": {"cell": {"a": 5.736, "c": 9.278}, "sites": [["Ru", "2a", 0, 0, 0.25], ["Ru", "2d", 0.5, 0.5, 0], ["Ru", "4i", 0, 0.5, 0.1233], ["Ge", "4e", 0.3265, 0.3265, 0.25], ["Ge", "8j", 0.1517, 0.2823, 0.9143]], "relaxed_in": "r²SCAN", "starting_structure": "a calculated one from the Materials Project"}, "values": {"host_band_gap_eV": 0.78}, "ground_state": {"method": "r²SCAN", "program": "our DFT code", "energy_above_hull_meV_per_atom": 6, "magnetic_order": "none"}, "notes_on_the_results": {"notes": ["Charges from +2 to −2 were calculated, in a supercell of 80 atoms whose images lie 11.5 Å apart. There, at one mean-value k-point, away from Γ, VASP relaxed 17 defect structures with PBEsol, and then, with r²SCAN, the best at each charge that the defect held. A relaxation stops, often at its first step in the second functional, once it is predicted to gain under 4 meV more in the first or 8 meV in the second, and that gain is counted. One that runs out of steps may have up to 50 meV left. The size correction (after Kumagai and Oba) uses a static permittivity taken as 68 to over 200 by axis. In our DFT code's perturbation theory with r²SCAN a polar vibration is too near zero in frequency to fix the permittivity, and that vibration is taken as real and very soft. That functional gives this crystal a direct gap of only 0.46 eV, so the permittivity is a rough one, from a coarse k-mesh that avoids the points of high symmetry. Of three sites it is on the one that is lowest at a charge of 0, by 0.06 and 0.07 eV in PBEsol. Its other charges were started only there, and on another site its levels may differ.", "VASP then ran HSE06 on three of the defect's structures and on the perfect cell, with the atoms held. Those are the states that were stable in r²SCAN or might become so, and the hybrid hasn't tested any other charge. The valence-band top is the perfect cell's highest level, moved by r²SCAN's step from its k-point to the true top, and the gap of 0.8 eV is HSE06's by our DFT code.", "As the Fermi level rises through the gap, the defect's charge seems to go from +2 to 0, then −2. (+2/0) isn't settled: at a charge of +1, its electron might trap itself in so polar a crystal, and no distortion that would trap it was calculated. Whatever that state's energy, the charges +2 and 0 cross 0.41 eV above the valence-band top and 0.37 eV below the conduction-band bottom. The charge of 0 may not be stable at all, since the state at a charge of +1 may lie lower. (0/−2) isn't settled: at a charge of −1, its hole might trap itself in so polar a crystal, and no distortion that would trap it was calculated. Whatever that state's energy, the charges 0 and −2 cross 0.41 eV above the valence-band top and 0.36 eV below the conduction-band bottom. The charge of 0 may not be stable at all, since the state at a charge of −1 may lie lower.", "Counting from the valence-band top, the study from r²SCAN's energies, in the same gap, has (+2/−2) unsettled at 0.40 eV.", "At a charge of 0, its 6 nearest Ge (at first 2.39 to 2.65 Å away) move about 0.05 Å inwards. At a charge of −2, its 6 nearest Ge (at first 2.39 to 2.65 Å away) move by up to 0.1 Å outwards and 0.2 Å inwards. At a charge of +2, its 6 nearest Ge (at first 2.39 to 2.65 Å away) move by under 0.05 Å on average.", "At a charge of 0 a carrier has a wide orbital, which in so small a cell gains up to 0.11 eV too much by exchange with itself, so it may be bound that much less.", "The remaining notes are on the crystal's structure and ground state.", "The crystal lies 6 meV per atom above another structure of this formula, one from the Materials Project in space group Pbcn."]}, "run_times": {"this_property": ["Our DFT code, r²SCAN single point (20 atoms, 36 k-points): 16 s on 4 vCPUs (AMD EPYC).", "Our DFT code, HSE06 single point with band energies (20 atoms, 75 k-points, bands at 2 k-points): 2.6 min on 16 vCPUs (AMD EPYC).", "Our DFT code, r²SCAN single point with band energies (20 atoms, 64 k-points, bands at 4 k-points): 18 s on 4 vCPUs (AMD EPYC).", "Our DFT code, r²SCAN DFPT permittivity and Born charges with their ground state (20 atoms, 32 k-points): 3.5 min on 16 vCPUs (AMD EPYC).", "Our DFT code, r²SCAN DFPT Γ-point phonons with their ground state (20 atoms, 32 k-points): 25 min on 16 vCPUs (AMD EPYC).", "pydefect, finite-size charge corrections, 17 runs: 2 to 3 s each on 4 vCPUs, summing to 43 s.", "Its runs, timed or not, include those on the perfect crystal, and the semilocal search for the defect's structures."]}}